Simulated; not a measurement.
{"formula": "Na2Ca3B5O8(SO4)2(OH)2Cl", "space_group": "C2/c", "property": "effective masses", "method": {"name": "r²SCAN without spin–orbit coupling or phonons, as the bare bands' conductivity masses, averaged over each edge's carriers at 300 K", "program": "The DFT code and BoltzTraP2 26.3.1", "known_error": "We have no test on bands as narrow as its holes', whose masses depend strongly on the functional, and whose real carriers often hop as small polarons, while in our tests the electrons' masses of 12 semiconductors were 8% off HSE06's."}, "notes": ["A carrier's mass is the harmonic mean over directions.", "The distance to the next band is the least at one k-point, among the states within 0.1 eV of the edge.", "A density-of-states mass gives the effective density of states at 300 K, and can lie under the conductivity mass where a band isn't parabolic.", "Values are capped at 50 mₑ. A heavier mass is only rough, and the interpolation's noise can make it far too light.", "Coordinates of k are in the reciprocal axes of the conventional cell.", "The remaining notes are on the crystal's structure and ground state.", "The gap in r²SCAN is typically 20 to 30% too narrow, by our tests."], "values": {"electron_mass_mₑ": 0.57, "electron_masses_by_direction_mₑ": {"along b": 0.56, "at 7° from [10−1]": 0.57, "at 21° from the normal to the bc plane": 0.59}, "electron_density_of_states_mass_mₑ": 0.56, "effective_density_of_conduction_states_at_300_K_per_cm3": 1.1e+19, "conduction_bottom_at": "Γ", "distance_to_the_next_conduction_band_eV": 0.22, "hole_mass_mₑ": 34, "hole_masses_by_direction_mₑ": {"along b": 16, "at 23° from the normal to the bc plane": "over 50", "at 4° from [10−1]": "over 50"}, "hole_density_of_states_mass_mₑ": 17, "effective_density_of_valence_states_at_300_K_per_cm3": 1.7e+21, "valence_top_at": "near k = (0.56, 0, −0.14)", "distance_to_the_next_valence_band_eV": 0.0}, "structure": {"cell": {"a": 10.088, "b": 7.825, "c": 18.704, "beta": 92.82}, "sites": [["Na", "8f", 0.157, 0.2775, 0.0764], ["Ca", "4e", 0, 0.3928, 0.25], ["Ca", "8f", 0.0879, 0.2595, 0.5975], ["H", "8f", 0.1523, 0.0551, 0.423], ["B", "4e", 0, 0.8067, 0.25], ["B", "8f", 0.1658, 0.0137, 0.8175], ["B", "8f", 0.2397, 0.2694, 0.7496], ["S", "8f", 0.1376, 0.477, 0.4223], ["Cl", "4a", 0, 0, 0], ["O", "8f", 0.0128, 0.4548, 0.3759], ["O", "8f", 0.0397, 0.1017, 0.8151], ["O", "8f", 0.1105, 0.3114, 0.7297], ["O", "8f", 0.1352, 0.345, 0.9499], ["O", "8f", 0.1383, 0.3542, 0.4809], ["O", "8f", 0.154, 0.1425, 0.2725], ["O", "8f", 0.22, 0.0338, 0.3891], ["O", "8f", 0.2291, 0.3709, 0.2096], ["O", "8f", 0.2471, 0.0446, 0.6223]], "relaxed_in": "r²SCAN", "starting_structure": "a calculated one from the Materials Project"}, "ground_state": {"method": "r²SCAN", "program": "dft", "energy_above_hull_meV_per_atom": 0, "magnetic_order": "none"}, "notes_on_the_results": {"notes": ["Holes, whose edge lies at a point near k = (0.56, 0, −0.14): 16.1 mₑ along b, 71 at 23° from the normal to the bc plane and 81 at 4° from [10−1], with a harmonic mean of 33.9. Their density-of-states mass, with all bands and valleys, is 16.6 mₑ. At the edge's own wavevector, the next band lies 0.02 eV lower. Among the states within 0.1 eV of the edge, that vertical distance falls to zero."]}, "run_times": {"this_property": ["r²SCAN single point with band energies, 7 runs (66 atoms, 16 k-points): from 11 s (bands at 1 k-point) to 3.9 min (bands at 320 k-points) on 16 vCPUs, summing to 11 min.", "BoltzTraP2, band interpolation and Boltzmann transport (66 atoms, 12 bands, 343 irreducible k-points): 15 s on 4 vCPUs (Intel Xeon).", "Together these used 2.8 vCPU-hours."]}}